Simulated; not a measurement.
{"formula": "BaPd(IO3)4", "space_group": "P1", "property": "the gap and the moments in a hybrid functional", "method": {"name": "a hybrid functional, starting from the crystal as relaxed in r²SCAN", "program": "dft", "settings": {"hybrid": "PBE0"}, "run_in": "PBE0", "as_run": ["The DFT code calculated the crystal as relaxed in r²SCAN, with no atom moved, in PBE0, which has 25% exact exchange at every range, with the rest of exchange and correlation from PBE."], "in_general": "Bands and any moments are made self-consistent in the hybrid from the ground state's magnetic order, with atoms held and without spin–orbit coupling. The less a crystal screens, the more exact exchange it needs. In our tests against 125 nonmagnetic solids' measured gaps, HSE06 was mostly nearer where PBE0 gave under 5 eV, which averaged 0.5 too wide. PBE0 was nearer above. Beyond 6.5 eV both fell short. The DFT code gives the levels and the moments, and our own scripts find the band edges among them."}, "notes": ["The DFT code calculated the crystal as relaxed in r²SCAN, with no atom moved, in PBE0, which has 25% exact exchange at every range, with the rest of exchange and correlation from PBE."], "values": {"band_gap_by_PBE0_in_eV": 4.64}, "structure": {"cell": {"a": 5.835, "b": 7.374, "c": 8.109, "alpha": 105.35, "beta": 94.36, "gamma": 112.66}, "sites": [["Ba", "1a", 0.0008, 0.0003, 0.0003], ["Pd", "1a", 0.2191, 0.9977, 0.4747], ["I", "1a", 0.3011, 0.6928, 0.6898], ["I", "1a", 0.3075, 0.6432, 0.1739], ["I", "1a", 0.6111, 0.3441, 0.848], ["I", "1a", 0.6823, 0.308, 0.3425], ["O", "1a", 0.0326, 0.3955, 0.0943], ["O", "1a", 0.0801, 0.7809, 0.5928], ["O", "1a", 0.111, 0.7894, 0.2356], ["O", "1a", 0.1692, 0.697, 0.8862], ["O", "1a", 0.2919, 0.2109, 0.7066], ["O", "1a", 0.3401, 0.2131, 0.3528], ["O", "1a", 0.424, 0.6436, 0.3865], ["O", "1a", 0.483, 0.3109, 0.0417], ["O", "1a", 0.5765, 0.9396, 0.774], ["O", "1a", 0.6306, 0.6018, 0.8781], ["O", "1a", 0.688, 0.0639, 0.2283], ["O", "1a", 0.8121, 0.3393, 0.5637]], "relaxed_in": "r²SCAN", "starting_structure": "a measured one from the Crystallography Open Database"}, "notes_on_the_results": {"notes": ["Band gap (PBE0): 4.64 eV, indirect, from the zone-boundary point k = (0, 0, 0.5) to the zone-boundary point k = (0.5, 0, −0.5). The least direct gap is 4.70 eV, at the zone-boundary point k = (0.5, 0, −0.5). r²SCAN's own gap is 2.35 eV, and its least direct gap is 2.41 eV. Here k is in the reciprocal axes of the conventional cell."]}, "run_times": {"this_calculation": ["PBE0 single point with band energies (18 atoms, 36 k-points, bands at 7 k-points): 79 s on 16 vCPUs (Intel Xeon)."]}}